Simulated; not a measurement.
{"formula": "Bi4V2O11", "space_group": "Cm", "property": "thermal expansion", "method": {"name": "the quasi-harmonic approximation to first order (Grüneisen's relation), by finite displacements in r²SCAN", "program": "The DFT code for the forces and stresses, with our own scripts for the phonons and their sums", "known_error": "In our test of r²SCAN on 31 insulators without moments, mostly simple and all bonded in three dimensions, which left out unsettled results, the mean coefficient near 300 K was typically 9% from the measured one, and nine in ten were within 20%."}, "notes": ["Wavevectors q are in the reciprocal axes of the conventional cell. After ≡ comes the shortest equivalent one.", "The vibrations are calculated without spin–orbit coupling, which can shift them with such heavy atoms.", "The remaining notes are on the crystal's structure and ground state.", "With spin–orbit coupling a gap in r²SCAN is usually too narrow, so it needn't be nearer the real one than the gap without."], "caution": "Some of these results are doubtful; see the notes after them.", "values": {"mean_linear_expansion_at_300_K_1e-6_per_K": null}, "structure": {"cell": {"a": 5.68, "b": 15.153, "c": 5.63, "beta": 92.21}, "sites": [["Bi", "4b", 0, 0.1612, 0], ["Bi", "4b", 0.0706, 0.3238, 0.4774], ["V", "2a", 0.0725, 0, 0.5125], ["V", "2a", 0.502, 0, 0.9422], ["O", "2a", 0.2795, 0, 0.119], ["O", "2a", 0.3731, 0, 0.6435], ["O", "2a", 0.9185, 0, 0.7546], ["O", "4b", 0.132, 0.3988, -0.0022], ["O", "4b", 0.3007, 0.2471, 0.2246], ["O", "4b", 0.3202, 0.2501, 0.7071], ["O", "4b", 0.4914, 0.4023, 0.3817]], "relaxed_in": "r²SCAN", "starting_structure": "a calculated one from the Alexandria database"}, "ground_state": {"method": "r²SCAN", "program": "dft", "energy_above_hull_meV_per_atom": 17, "magnetic_order": "none"}, "notes_on_the_results": {"notes": ["The expansion isn't settled, since at the wavevectors that were sampled some modes change so steeply with strain that by 300 K the terms which this first-order theory leaves out are large. The mode most at fault lies at 23 cm⁻¹, with 89% of its kinetic energy on Bi, and has a Grüneisen parameter of 14.9. Taken at face value it gives a mean linear coefficient of 15.6 × 10⁻⁶/K. The numbers that follow may be far off, and aren't counted as results. The phonons are frozen waves at 2 special wavevectors, in supercells of up to 34 atoms, with the crystal pulled and pushed by up to 0.8%. The wavevectors were chosen from the lattice alone, since none of the learned potentials could guide the choice.", "At 300 K the mean linear coefficient is 15.6 × 10⁻⁶/K: 14.3 along a, 10.9 along b and 22.6 along c. The mean coefficient is 12.1 at 100 K, 14.7 at 200 K, 16.0 at 400 K, 16.2 at 500 K and 16.4 at 700 K. By 1000 K its length in one direction has changed by over 1.7%, beyond which this first-order theory isn't trusted. At face value, and if the crystal stays solid, it gives 16.5 at 1000 K, 16.5 at 1300 K and an average of 16.3 from 300 to 1000 K, which isn't counted as a result. The modes and the stiffness are kept as at 0 K, so above 300 K a real crystal's coefficient usually rises further than these do.", "At 300 K the coefficient is the mean Grüneisen parameter, 0.96, times the heat capacity, 2.30 J/(K cm³), over three times the bulk modulus, 47.2 GPa by Reuss's bound, all at the volume that zero-point motion gives at 0 K. The first two multiply to the thermal pressure coefficient, by which the pressure rises at fixed volume: 2.21 MPa/K. The full quasi-harmonic approximation, which lets the crystal soften as it swells, gives 23.1 × 10⁻⁶/K, which differs by over 15%, and so isn't counted as a result. In our test on alkali halides it was 30 to 60% above measurement in PBEsol, and 10 to 25% in r²SCAN, while the first-order value was within 10% in both. Here the full approximation takes each frequency as a straight line in the strain. In our test on seven cubic crystals, a fifth to a third of its rise over the first-order value came from that simplification.", "The lowest third of the modes, at 90 cm⁻¹ on average and with 61% of their kinetic energy on Bi, have a Grüneisen parameter of 1.68, and add 11.2 × 10⁻⁶/K to the mean coefficient. For the middle third (267 cm⁻¹, 81% on O) those are 0.56 and 3.3, and for the highest (610 cm⁻¹, 84% on O) 0.29 and 1.1. Each parameter may be off by 0.4 or more. Modes with a negative Grüneisen parameter cancel 11% of what the rest adds.", "In so low a symmetry the expansion's principal directions needn't be the cell's axes. The three principal coefficients are 5.7, 10.9 and 30.3 × 10⁻⁶/K at 300 K. The lowest lies at 36° to a, 90° to b and 56° to c, and the highest at 54° to a, 90° to b and 34° to c. At that rate β changes by +1.32° for each 1000 K.", "Zero-point motion changes the static crystal's volume by +0.47%, and warming to 300 K by a further +1.11%, which makes 14.47 Å³ per atom. That takes the bulk modulus from the static crystal's 48.9 GPa to 42.8. The heat capacity at 300 K is 19.8 J/(K·mol of atoms) at constant volume, and 20.1 at constant pressure.", "The calculated modes' frequencies follow, in cm⁻¹ at the volume of 0 K, with each one's Grüneisen parameter under an even pressure in brackets. At the zone-boundary point q = (1, 0, 0) ≡ (0, 1, 0), which stands for 50.0% of the zone: 21 (16), 35 (3.01), 48 (3.55), 66 (2.38), 67 (3.53), 71 (0.92), 74 (0.73), 80 (1.27), 96 (0.10), 98 (2.01), 103 (−0.34), 121 (−0.03), 122 (−0.29), 132 (−0.33), 140 (0.60), 145 (1.28), 148 (0.49), 157 (0.84), 158 (0.45), 181 (−1.06), 185 (1.14), 206 (1.27), 212 (1.61), 252 (0.41), 268 (0.23), 271 (0.52), 274 (0.72), 294 (1.00), 302 (0.37), 304 (0.57), 315 (1.03), 356 (−0.48), 357 (0.15), 375 (0.22), 378 (0.37), 405 (1.12), 411 (0.28), 422 (0.25), 430 (1.07), 436 (0.37), 505 (0.21), 516 (0.36), 520 (−0.03), 554 (0.01), 679 (0.24), 759 (0.17), 803 (−0.04), 823 (−0.16), 899 (−0.34), 909 (0.06), 954 (−0.02). At q = (1, 0, 1/2) ≡ (0, 1, 1/2), which stands for 50.0% of the zone: 25 (−5.53), 26 (9.92), 54 (1.70), 55 (0.28), 57 (2.74), 65 (1.39), 76 (1.73), 83 (1.39), 88 (1.78), 99 (−0.32), 107 (1.40), 109 (0.96), 113 (0.79), 123 (1.68), 133 (0.88), 134 (1.21), 153 (−0.39), 162 (0.36), 176 (0.24), 195 (−0.71), 197 (1.91), 211 (1.57), 217 (0.15), 229 (0.11), 250 (0.39), 265 (1.32), 292 (0.82), 310 (−0.08), 322 (0.76), 338 (1.06), 352 (0.71), 356 (0.45), 367 (0.45), 386 (0.78), 391 (0.75), 393 (0.77), 410 (0.29), 426 (0.09), 440 (0.48), 456 (0.25), 459 (0.48), 489 (0.09), 507 (−0.25), 536 (−0.11), 708 (0.23), 764 (0.20), 805 (0.02), 823 (−0.02), 834 (−0.27), 927 (−0.15), 950 (−0.07).", "In DFT the crystal has no imaginary mode at the wavevectors that were calculated for these numbers, at the volume that it has at rest. But in the learned potentials PET-OMAD, PET-MAD and PET-OMat, which relax the structure in place of DFT, the crystal has imaginary modes of 50i, 44i and 48i cm⁻¹ at rest or under a slight strain. None of the distortions that DFT tried, which a separate search in learned potentials chose and which were frozen in with nothing relaxed, lowers its energy by as much as 0.3 meV per atom. If it has a very soft mode after all, so few wavevectors miss what that adds. Left out are defects, melting and other changes of phase, and any anharmonicity beyond the modes' shift with strain.", "Its harmonic spectrum, by frozen waves, leaves it unsettled whether any mode is imaginary. The lowest came out at 7i cm⁻¹ at q = (1/5, 1/5, 2/5).", "The remaining notes are on the crystal's structure and ground state.", "The crystal's relaxation moved far from the starting structure.", "Such an estimate is often off by about 10 meV per atom. The estimate rests on a structure that a learned potential relaxed, and DFT didn't.", "Another structure of this formula, one from the Materials Project in space group P2_1/c, lies 11 meV per atom below the crystal.", "Without spin–orbit coupling, a wide gap in r²SCAN of an oxide of Bi is typically within about 10% of the measured edge of absorption."]}, "run_times": {"this_property": ["The learned potential PET-OMAD, relaxation, and quasi-harmonic phonons in supercells (17-atom unit cell): 99 s on 16 vCPUs (Intel Xeon).", "The learned potential PET-MAD, relaxation, and quasi-harmonic phonons in supercells (17-atom unit cell): 2.2 min on 16 vCPUs (Intel Xeon).", "The learned potential PET-OMat, relaxation, and quasi-harmonic phonons in supercells (17-atom unit cell): 2.2 min on 16 vCPUs (AMD EPYC).", "The learned potential PET-MAD, search for soft phonons and shears in small supercells, with nothing relaxed (17-atom unit cell, 6 irreducible q-points): 94 s on 4 vCPUs (AMD EPYC).", "The learned potential PET-OMat, search for soft phonons and shears in small supercells, with nothing relaxed (17-atom unit cell, 6 irreducible q-points): 88 s on 4 vCPUs (AMD EPYC).", "r²SCAN single point, 455 runs: from 13 s (34 atoms, 32 k-points) to 89 s (34 atoms, 45 k-points) on 16 vCPUs, summing to 5.2 h.", "r²SCAN single point, 89 runs: from 27 s to 92 s (both of those: 17 atoms, 108 k-points) on 4 vCPUs (Intel Xeon), summing to 88 min.", "Together these used 91 vCPU-hours."]}}